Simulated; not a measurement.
{"step": "CH2C* → CHC* + H*", "face": "Pt(111)", "about": "Part of a network of reactions for the thermal atomic layer deposition of Pt on itself. The slab was cut from the crystal at rev-vdW-DF2's lattice (a = 3.954 Å), and is 6.8 Å thick, with its lowest 50% of atoms held. In rev-vdW-DF2's tests of this slab with Cl, CO and an adatom, a finer k-mesh than the energies' moved an energy of adsorption by up to 0.02 eV (1.5%), a wider cell (where the site was the same) by 0.03 eV (1.7%), and more held layers by 0.04 eV (2.7%), where the percentages are of those energies' mean size.", "method": "Plane-wave PAW DFT in our DFT code. rev-vdW-DF2 made the structures and vibrations, from starts that learned potentials proposed, and r²SCAN+rVV10, optB88-vdW and RPBE are single points on those structures. optB88-vdW is close kin to rev-vdW-DF2, so their agreement shows little, and RPBE has no dispersion, so it binds large fragments too weakly. A star marks what is adsorbed. Each fragment is alone in its cell on a clean face, where a film that grows is crowded and rough. Energies are electronic, with no zero-point energy unless they say so. The slab is Pt76, with its lowest 38 atoms held, in a cell of 1.29 nm² by 22.5 Å, with a dipole correction. Its k-mesh is 2×2 shifted for structures and 3×3 shifted for energies, which are extrapolated from a Gaussian smearing of 0.2 eV. Each energy had a search for lower electronic states. rev-vdW-DF2's also tested for a magnet, and the other methods have spin only where it found one. Wavenumbers are with the slab held still, so by the reduced mass the stretch of a bond to one of its atoms is too low, by up to about half where that atom is much the lighter. Reactants and products are each at their lowest found, and apart, from runs that aren't among those timed here. Atoms count as bonded within 1.22 times the sum of their covalent radii plus 0.1 Å, and hollows of different stacking aren't told apart.", "search": "The learned potential PET-MAD began 18 scans and 40 guesses with the bonds half made, and refined the lowest, which it also tried at 24 other places. Another learned potential climbed from 32 copies of the lowest tops. DFT tried 2 of the lowest paths, and a lower one may exist. Moves between sites and conformers are taken to be faster than the step. One calculator jumped between all these structures, which is the likely cause of any warning on its trajectory's energy.", "known_errors": ["Against 15 barriers of small molecules on Ru, Rh, Ir and NiAl, derived from measurements (three are those of functionals that match molecular beams, one of them RPBE), the mean absolute error was 0.41 eV (46% of the mean size) in rev-vdW-DF2, 0.50 (55%) in r²SCAN+rVV10, 0.35 (39%) in optB88-vdW and 0.16 (18%) in RPBE. On average rev-vdW-DF2 put the 7 from the gas 0.56 eV (77%) too low, the 5 splittings on the surface 0.29 eV (31%) too low and the 3 recombinations 0.28 eV (22%) too high. In rev-vdW-DF2, 29 differences between them of over 0.2 eV (0.87 on average) were 58% off, and 86% had the right sign. So rev-vdW-DF2 missed our pass mark (0.2 eV and 25%, with differences under 50% off and 85% right in sign). RPBE met it. Trends between faces are barely tested. No measured case had a halogen, a precursor or a large ligand, or was on Mo or a silicide.", "A random 162 steps were searched again on PET-MAD alone, about three times as hard and from another seed. In rev-vdW-DF2 its top was over 0.1 eV lower (about 14% of a typical barrier) in 24, and that much higher in 11. Only 10 of the lower ones were converged saddles that lead to the products, and those were at most 0.5 eV lower.", "As a test of the program alone, VASP made r²SCAN+rVV10 single points on the same structures for 1099 steps of smaller fragments without spin. Its barriers differed from our DFT code's by a mean 0.004 eV (0.6% of their mean size), and by at most 0.03."], "outcome": "The top is a saddle that was converged on DFT's forces, with a negative curvature along its mode. DFT relaxations from its two sides gave the structures before and after it. Those could stop at 0.05 eV/Å, so either may be a shelf and no true minimum.", "top_above_the_reactants_eV": {"rev-vdW-DF2": 1.5, "r²SCAN+rVV10": 1.52, "optB88-vdW": 1.55, "RPBE": 1.62, "range": "0.12 eV, 8% of their mean size (0.05 eV without RPBE)"}, "reaction_energy_eV": {"rev-vdW-DF2": 0.87, "r²SCAN+rVV10": 0.76, "optB88-vdW": 1.0, "RPBE": 1.04, "range": "0.28 eV, 31% of their mean size (0.24 eV without RPBE)", "signs": "agree"}, "rates": {"about": "By transition-state theory, at kT/h over the highest in free energy of the top and the two sides, with no tunnelling, diffusion or count of equivalent paths. Where two fragments meet, a constant is per site, and is to be multiplied by both coverages. The adsorbate's atoms vibrate harmonically on a rigid slab, with imaginary modes and those under 50 cm⁻¹ raised to that, which understates the entropy of what is loosely bound.", "°C": [200, 300, 400], "forward": {"rev-vdW-DF2_zero_point_change_to_the_top_eV": -0.21, "rev-vdW-DF2_prefactor_over_the_top_at_300_°C_per_s": "1.4e+13", "log10_rate_constant_per_s": {"rev-vdW-DF2": [-0.7, 1.8, 3.6], "r²SCAN+rVV10": [-0.9, 1.6, 3.4], "optB88-vdW": [-1.2, 1.4, 3.2], "RPBE": [-2.0, 0.7, 2.7], "range": [1.3, 1.1, 0.9], "range_without_RPBE": [0.5, 0.4, 0.4]}}, "backward": {"rev-vdW-DF2_zero_point_change_to_the_top_eV": -0.01, "rev-vdW-DF2_prefactor_over_the_top_at_300_°C_per_s": "6.1e+12", "log10_rate_constant_per_s": {"rev-vdW-DF2": [6.2, 7.4, 8.2], "r²SCAN+rVV10": [4.8, 6.2, 7.2], "optB88-vdW": [7.0, 8.0, 8.8], "RPBE": [6.7, 7.8, 8.6], "range": [2.2, 1.8, 1.6], "range_without_RPBE": [2.2, 1.8, 1.6]}}}, "in_rev-vdW-DF2": {"apart": {"CH2C*": "C to 3 Pt; C to 1 Pt", "CHC*": "C to 3 Pt; C to 2 Pt", "H*": "H to 3 Pt"}, "along_the_path": {"before": {"eV_against_the_top_on_the_structures_mesh": -1.5, "parting_C2–H3_Å": 1.09, "bonded": "C to 3 Pt; C to 1 Pt"}, "top": {"eV_against_the_top_on_the_structures_mesh": 0.0, "parting_C2–H3_Å": 1.7, "bonded": "C to 3 Pt; C to 1 Pt; H to 1 Pt"}, "after": {"eV_against_the_top_on_the_structures_mesh": -0.56, "parting_C2–H3_Å": 3.91, "bonded": "C to 3 Pt; C to 2 Pt; H to 1 Pt"}}, "at_the_top": {"bonds_to_the_slab_Å": {"C1–Pt(s)": [1.99, 2.0, 2.22], "C2–Pt(s)": [2.06], "H3–Pt(s)": [1.66]}, "own_bonds_Å": {"C1–C2": 1.36, "C2–H4": 1.09}, "bader_charge_e": -0.17, "bader_charges_e": {"C1": -0.21, "C2": -0.15, "H3": 0.04, "H4": 0.15}, "work_function_eV": {"clean": 5.95, "with_it": 5.55}, "d_band_centre_of_the_bonded_atoms_when_clean_eV": -2.18, "largest_move_of_a_slab_atom_Å": 0.25, "wavenumbers_cm-1": "876i 241 304 381 418 456 589 664 848 1286 1501 3135", "structure_Å": "C1 0.00 0.00 1.15; C2 -0.92 0.67 1.89; H3 -2.44 -0.03 1.58; H4 -1.06 1.02 2.91; Pt(s) -0.61 -1.54 0.03; Pt(s) -1.07 1.61 0.06; Pt(s) 1.70 0.28 0.15; Pt(s) -3.18 -0.27 0.11"}}, "run_times": ["a search for a fragment's poses with the learned potential PET-MAD (80 atoms): 171 s on 16 vCPUs (Intel Xeon).", "a search for a step's saddles with the learned potential PET-MAD (80 atoms): 538 s on 16 vCPUs (AMD EPYC).", "rev-vdW-DF2 search for a saddle and its ends in our DFT code, with the learned potential PET-MAD choosing the steps (80 atoms): 1,663 s on 16 vCPUs (Intel Xeon).", "rev-vdW-DF2 relaxation of a slab in our DFT code (76 atoms): 85 s on 16 vCPUs (Intel Xeon).", "rev-vdW-DF2 single point on a slab in our DFT code, with a search for lower electronic states, 3 runs (76 to 80 atoms): 46 to 482 s each on 16 vCPUs (AMD EPYC, Intel Xeon).", "r²SCAN+rVV10 single point on a slab in our DFT code, with a search for lower electronic states, 2 runs (76 to 80 atoms): 208 to 216 s each on 16 vCPUs (AMD EPYC).", "optB88-vdW single point on a slab in our DFT code, with a search for lower electronic states, 2 runs (76 to 80 atoms): 71 to 135 s each on 16 vCPUs (AMD EPYC, Intel Xeon).", "RPBE single point on a slab in our DFT code, with a search for lower electronic states, 2 runs (76 to 80 atoms): 78 to 106 s each on 16 vCPUs (AMD EPYC, Intel Xeon).", "searches for saddles and their ends with a learned potential, and not DFT (80 atoms): 22 s on one shared H100.", "rev-vdW-DF2 force constants of an adsorbate by finite differences in our DFT code (80 atoms): 1,359 s on 16 vCPUs (Intel Xeon)."]}